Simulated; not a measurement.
{"formula": "C9H7Cl2NO", "space_group": "P-1", "property": "effective masses", "method": {"name": "r²SCAN+rVV10 without spin–orbit coupling or phonons, as the bare bands' conductivity masses, averaged over each edge's carriers at 300 K", "program": "The DFT code and BoltzTraP2 26.3.1"}, "notes": ["A carrier's mass is the harmonic mean over directions.", "The distance to the next band is the least at one k-point, among the states within 0.1 eV of the edge.", "Coordinates of k are in the reciprocal axes of the conventional cell."], "caution": "Some of these results are doubtful; see the notes after them.", "structure": {"cell": {"a": 7.33, "b": 7.636, "c": 8.085, "alpha": 72.21, "beta": 80.09, "gamma": 83.79}, "sites": [["C", "2i", 0.0608, 0.235, 0.4958], ["C", "2i", 0.0892, 0.5232, 0.7178], ["C", "2i", 0.0797, 0.5105, 0.1786], ["C", "2i", 0.1051, 0.6643, 0.5557], ["C", "2i", 0.1074, 0.9443, 0.2418], ["C", "2i", 0.235, 0.2685, 0.3878], ["C", "2i", 0.2412, 0.4066, 0.2301], ["C", "2i", 0.2726, 0.7145, 0.4437], ["C", "2i", 0.2747, 0.8541, 0.2884], ["H", "2i", 0.0926, 0.6198, 0.0554], ["H", "2i", 0.0972, 0.0532, 0.1205], ["H", "2i", 0.1723, 0.0271, 0.6953], ["H", "2i", 0.3725, 0.4356, 0.145], ["H", "2i", 0.4012, 0.6431, 0.4822], ["H", "2i", 0.4024, 0.8966, 0.2022], ["H", "2i", 0.4841, 0.1626, 0.3486], ["O", "2i", 0.38, 0.1614, 0.4475], ["N", "2i", 0.0509, 0.0999, 0.652], ["Cl", "2i", 0.2841, 0.3893, 0.7858], ["Cl", "2i", 0.3333, 0.8462, 0.8587]], "relaxed_in": "r²SCAN+rVV10", "starting_structure": "a measured one from the Crystallography Open Database"}, "values": {"electron_mass_mₑ": 2.9, "electron_masses_by_direction_mₑ": {"at 5° from b": 1.9, "at 13° from a": 3.1, "at 14° from the normal to the ab plane": 6.1}, "electron_density_of_states_mass_mₑ": 2.8, "effective_density_of_conduction_states_at_300_K_per_cm3": 1.2e+20, "conduction_bottom_at": "zone-boundary point k = (0.5, 0, 0)", "distance_to_the_next_conduction_band_eV": 0.27, "hole_mass_mₑ": 5.0, "hole_masses_by_direction_mₑ": {"along [01−1]": 3.0, "at 9° from [011]": 4.8, "at 9° from the normal to the bc plane": 20}, "hole_density_of_states_mass_mₑ": 5.8, "effective_density_of_valence_states_at_300_K_per_cm3": 3.5e+20, "valence_top_at": "zone-boundary point k = (0.5, 0, 0.5)", "distance_to_the_next_valence_band_eV": 0.16}, "ground_state": {"method": "r²SCAN+rVV10", "program": "dft", "energy_above_hull_meV_per_atom": 233, "magnetic_order": "none"}, "notes_on_the_results": {"notes": ["The remaining notes are on the crystal's structure and ground state.", "In our tests on crystals of molecules, so narrow a gap in r²SCAN+rVV10 was typically 25 to 40% narrower than HSE06's, which may itself be too narrow."], "on_the_method": {"known_error": "We have no test on crystals of molecules or on bands as narrow as its holes', whose masses depend strongly on the functional, and whose real carriers often hop as small polarons."}}, "run_times": {"this_property": ["r²SCAN+rVV10 single point with band energies, 4 runs (40 atoms, 24 k-points): from 11 s (bands at 74 k-points) to 29 s (bands at 320 k-points) on 16 vCPUs (AMD EPYC), summing to 85 s.", "BoltzTraP2, band interpolation and Boltzmann transport (40 atoms, 4 bands, 330 irreducible k-points): 3 s on 4 vCPUs (AMD EPYC).", "Together these used 23 vCPU-minutes."]}}